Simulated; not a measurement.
{"case": "Mg in place of Al or Ga at the interface of Al₀.₂₅Ga₀.₇₅As on GaAs(001)", "method": "The results below are calculated by density functional theory, and not measured. Each follows the name of its functional. The learned potential PET-MAD relaxed 92 starting structures. From its lowest and displacements of the best, r²SCAN in our DFT code (PAW, 500 eV, Gaussian smearing of 0.1 eV) relaxed 20 to 0.02 eV/Å on a shifted 3×3 k-mesh, and gave the listed sites' values on 7×7. The cell keeps the clean superlattice's size. HSE06, also in our DFT code, ran on the whole cell at r²SCAN's structures. Its value is its difference from r²SCAN on 2×2, added to r²SCAN's. Taking that on 2×2 with another shift instead moves the energies and shifts that are given by up to 0.01 eV. For 4 of HSE06's sites our DFT code warned that a state with a gap or unpaired electrons might lie lower, which wasn't pursued. Band edges are the bulk crystal's in the same functional, placed in the cell by the potential at its atoms. For the lower density, only each region's lowest site, and any undistorted rival of a distorted one, were relaxed again by r²SCAN in a wider cell, with spin where they had it and values on 4×4. The meshes leave a change of under about 0.03 eV between the densities unresolved. A site has spin only where a moment is given. Nothing has spin–orbit coupling.", "check_against_measurements": "Eight partition energies, of B, P and As between Si or Ge and SiGe and of Be and Zn at junctions on GaAs and InP, were compared with values worked out from measured concentrations, after scaling to the measured alloy where that differed. r²SCAN had the preferred side right in all eight and missed them by 0.05 eV (root mean square), and HSE06 by 0.07 eV, against 0.12 eV for guessing no preference. Arsenic was tested only against Ge, and the values on Si are means over two ordered alloys, of which that with 25% Ge gave P no preference. No measurement tested the segregation energies to the interface itself, the shifts, the offsets, any interstitial, any other dopant or host, or any other sort of junction.", "numerical_checks": "In 13 cases at such junctions, r²SCAN single points in VASP came within 0.02 eV of our DFT code's for one segregation energy each and any shift, and a finer k-mesh moved those by up to 0.02 eV. A longer search found no lower site for that energy. In eight more, with Li, Na, Cu, Br, Tl, Pb, Sc and Cd, r²SCAN in VASP came within 0.03 eV.", "limits": "This is one ordered interface at 0 K, with one dopant atom in each cell. It has no steps, dislocations, vacancies, clusters or second phases, which can dominate a real sample, and nothing tests whether so much of the dopant would dissolve.", "interface": "Calculated figures here are r²SCAN's, unless another method is named. The cell is a coherent (001) superlattice of 28 Å of GaAs and 28 Å of Al₀.₂₅Ga₀.₇₅As, in the zinc-blende structure, at r²SCAN's lattice constant of GaAs (a = 5.667 Å). The Al₀.₂₅Ga₀.₇₅As has under 0.1% of strain. The Al₀.₂₅Ga₀.₇₅As is an ordered stand-in for the random alloy, in which every As has one Al and three Ga neighbours. Its cation planes are alternately half Al and pure Ga, and the boundary is taken at the plane of Ga before the first with Al. The atoms and the period were relaxed in r²SCAN from the ideal lattice's sites. No intermixed or stepped interface was tried, and there are no dislocations.", "definitions": "The segregation energy is that of the cell with Mg on the lowest site found at the interface, less that with it on the lowest found in one side's interior, both in place of Al or Ga. It is negative where the dopant prefers the interface, which reaches from about 3.5 Å under the boundary to 3.5 Å over it. The boundary is the height at which GaAs, below, meets Al₀.₂₅Ga₀.₇₅As. The energies in sites count from that lowest site at the interface. Every cell is neutral and has one dopant, so in an interior too the dopants form a sheet. Its carriers can pass to the other side, 1 to 2 nm away, so that reference isn't a bulk crystal's at a set Fermi level. The shift is the rise that the dopant gives to the bands of Al₀.₂₅Ga₀.₇₅As against those of GaAs, from the electrostatic potential at each side's deep atoms, followed along its slope to the boundary. Only one of the cell's two interfaces is doped. An offset is the edge of Al₀.₂₅Ga₀.₇₅As less that of GaAs. Sites that replace different atoms are compared at the chemical potentials that the crystals GaAs and AlGa₃As₄ set. It wasn't tried in place of As or as an interstitial, where it may lie lower.", "dopant_density_in_1e14_per_cm2": 1.56, "segregation_energy_eV": {"from the interior of GaAs": {"r2SCAN": 0.0, "HSE06": 0.01}, "from the interior of Al₀.₂₅Ga₀.₇₅As": {"r2SCAN": -0.02, "HSE06": -0.02}}, "band_offset_shift_eV": {"r2SCAN": null, "HSE06": null}, "lowest_site_at_the_interface": {"relaxed_in": "r2SCAN", "place": "the second atomic layer of Al₀.₂₅Ga₀.₇₅As", "sort": "in place of Ga", "height_over_the_boundary_A": 2.8, "neighbours": "4 As at 2.53 to 2.54 Å", "replaces_atom": 87}, "partition_energy_eV": {"inside Al₀.₂₅Ga₀.₇₅As less inside GaAs": {"r2SCAN": 0.02, "HSE06": 0.03}}, "band_offsets_eV": {"r2SCAN": {"clean": {"valence": -0.13, "conduction": 0.21}}, "HSE06": {"clean": {"valence": -0.13, "conduction": 0.19}}}, "at_a_lower_density_in_r2SCAN": {"dopant_density_in_1e14_per_cm2": 0.78, "segregation_energy_eV": {"from the interior of GaAs": 0.0, "from the interior of Al₀.₂₅Ga₀.₇₅As": -0.03}, "band_offset_shift_eV": null, "neighbours_at_the_interface": "4 As at 2.55 Å"}, "sites": [{"relaxed_in": "r2SCAN", "place": "the interior of GaAs", "sort": "in place of Ga", "height_over_the_boundary_A": -14.2, "neighbours": "4 As at 2.53 Å", "replaces_atom": 37, "counts_as_the_interface": false, "energy_eV": {"r2SCAN": 0.0, "HSE06": -0.01}}, {"relaxed_in": "r2SCAN", "place": "the seventh atomic layer of GaAs", "sort": "in place of Ga", "height_over_the_boundary_A": -8.5, "neighbours": "4 As at 2.53 Å", "replaces_atom": 53, "counts_as_the_interface": false, "energy_eV": {"r2SCAN": 0.0}}, {"relaxed_in": "r2SCAN", "place": "the third atomic layer of GaAs", "sort": "in place of Ga", "height_over_the_boundary_A": -2.8, "neighbours": "4 As at 2.53 Å", "replaces_atom": 71, "counts_as_the_interface": true, "energy_eV": {"r2SCAN": 0.01}, "band_offset_shift_eV": {"r2SCAN": null}}, {"relaxed_in": "r2SCAN", "place": "the first atomic layer of GaAs", "sort": "in place of Ga", "height_over_the_boundary_A": 0.0, "neighbours": "4 As at 2.53 to 2.54 Å", "replaces_atom": 77, "counts_as_the_interface": true, "energy_eV": {"r2SCAN": 0.0, "HSE06": 0.0}, "band_offset_shift_eV": {"r2SCAN": null, "HSE06": null}}, {"relaxed_in": "r2SCAN", "place": "the second atomic layer of Al₀.₂₅Ga₀.₇₅As", "sort": "in place of Al", "height_over_the_boundary_A": 2.8, "neighbours": "4 As at 2.53 Å", "replaces_atom": 85, "counts_as_the_interface": true, "energy_eV": {"r2SCAN": 0.03}, "band_offset_shift_eV": {"r2SCAN": null}}, {"relaxed_in": "r2SCAN", "place": "the second atomic layer of Al₀.₂₅Ga₀.₇₅As", "sort": "in place of Ga", "height_over_the_boundary_A": 2.8, "neighbours": "4 As at 2.53 to 2.54 Å", "replaces_atom": 87, "counts_as_the_interface": true, "energy_eV": {"r2SCAN": 0.0, "HSE06": 0.0}, "band_offset_shift_eV": {"r2SCAN": null, "HSE06": null}}, {"relaxed_in": "r2SCAN", "place": "the interior of Al₀.₂₅Ga₀.₇₅As", "sort": "in place of Ga", "height_over_the_boundary_A": 11.3, "neighbours": "4 As at 2.54 Å", "replaces_atom": 109, "counts_as_the_interface": false, "energy_eV": {"r2SCAN": 0.02, "HSE06": 0.02}}, {"relaxed_in": "r2SCAN", "place": "the interior of Al₀.₂₅Ga₀.₇₅As", "sort": "in place of Al", "height_over_the_boundary_A": 14.2, "neighbours": "4 As at 2.53 Å", "replaces_atom": 117, "counts_as_the_interface": false, "energy_eV": {"r2SCAN": 0.06}}], "change_in_an_electrons_potential_energy": {"about": "In r²SCAN, with the dopant on that lowest site: the median over the other atoms in slices of 4 Å, against the deep atoms of GaAs.", "height_over_the_boundary_A": [-26, -22, -18, -14, -10, -6, -1, 2, 6, 10, 14, 18, 22, 26, 28], "eV": [0.0, -0.01, -0.01, 0.0, 0.02, 0.08, 0.19, 0.37, 0.31, 0.17, 0.11, 0.07, 0.04, 0.02, 0.01]}, "why_null": ["For r²SCAN's shift, HSE06's shift, the lower density's shift and a shift in sites: the doped cell has a partly filled band or bent bands, so that the shift depends on where it's read."], "structures": {"about": "Cartesian positions in Å, both relaxed in r²SCAN. The doped one has the lowest site at the interface, and began from PET-MAD's relaxed structure. Atoms count from 1.", "cell": [[8.0147, 0.0, 0.0], [0.0, 8.0147, 0.0], [0.0, 0.0, 56.6979]], "boundary_z": 27.62, "clean": ["As 4.007 2.005 0.701", "As -0.001 6.013 0.701", "As 4.007 6.010 0.701", "As -0.001 2.002 0.701", "Ga -0.001 0.000 2.118", "Ga 4.007 4.007 2.118", "Ga 4.007 0.000 2.116", "Ga 0.000 4.007 2.116", "As 2.004 0.000 3.534", "As 6.011 4.007 3.534", "As 6.010 0.000 3.534", "As 2.003 4.007 3.534", "Ga 2.004 2.003 4.951", "Ga 6.011 6.011 4.951", "Ga 2.004 6.011 4.951", "Ga 6.011 2.004 4.951", "As 4.008 2.003 6.367", "As 0.000 6.011 6.368", "As 4.007 6.010 6.368", "As 0.000 2.003 6.367", "Ga 0.000 0.000 7.784", "Ga 4.007 4.007 7.784", "Ga 4.007 0.000 7.784", "Ga 0.000 4.007 7.784", "As 2.004 0.000 9.201", "As 6.011 4.007 9.201", "As 6.011 0.000 9.201", "As 2.004 4.007 9.201", "Ga 2.004 2.003 10.618", "Ga 6.011 6.011 10.618", "Ga 2.003 6.011 10.618", "Ga 6.011 2.004 10.618", "As 4.007 2.004 12.035", "As 0.000 6.011 12.035", "As 4.007 6.011 12.035", "As 0.000 2.004 12.034", "Ga -0.001 0.000 13.451", "Ga 4.007 4.008 13.451", "Ga 4.007 0.000 13.452", "Ga -0.001 4.007 13.451", "As 2.003 0.001 14.868", "As 6.010 4.008 14.868", "As 6.010 0.001 14.868", "As 2.003 4.008 14.868", "Ga 2.003 2.004 16.284", "Ga 6.010 6.012 16.285", "Ga 2.003 6.012 16.285", "Ga 6.010 2.005 16.284", "As 4.006 2.004 17.701", "As -0.001 6.012 17.701", "As 4.006 6.012 17.701", "As -0.001 2.005 17.701", "Ga -0.001 0.001 19.118", "Ga 4.006 4.008 19.118", "Ga 4.006 0.001 19.119", "Ga -0.001 4.008 19.118", "As 2.002 0.001 20.535", "As 6.009 4.008 20.535", "As 6.009 0.001 20.535", "As 2.002 4.008 20.535", "Ga 2.002 2.004 21.952", "Ga 6.009 6.011 21.952", "Ga 2.002 6.012 21.952", "Ga 6.010 2.004 21.952", "As 4.006 2.004 23.368", "As -0.002 6.011 23.368", "As 4.005 6.012 23.368", "As -0.002 2.005 23.368", "Ga -0.001 0.001 24.784", "Ga 4.006 4.008 24.784", "Ga 4.006 0.000 24.786", "Ga -0.001 4.008 24.786", "As 2.001 0.000 26.201", "As 6.008 4.007 26.201", "As 6.011 0.000 26.201", "As 2.004 4.007 26.201", "Ga 2.003 2.003 27.618", "Ga 6.010 6.011 27.618", "Ga 2.003 6.011 27.618", "Ga 6.010 2.003 27.618", "As 4.007 2.003 29.037", "As 0.000 6.011 29.037", "As 4.007 6.011 29.037", "As -0.001 2.003 29.037", "Al 0.000 0.000 30.454", "Al 4.008 4.007 30.453", "Ga 4.007 0.000 30.456", "Ga -0.001 4.007 30.456", "As 2.001 -0.001 31.872", "As 6.009 4.006 31.872", "As 6.013 -0.001 31.872", "As 2.006 4.006 31.872", "Ga 2.004 2.003 33.291", "Ga 6.011 6.010 33.291", "Ga 2.004 6.010 33.291", "Ga 6.011 2.003 33.291", "As 4.008 2.004 34.710", "As 0.000 6.012 34.710", "As 4.008 6.009 34.710", "As 0.000 2.002 34.710", "Al 0.000 0.000 36.127", "Al 4.007 4.007 36.127", "Ga 4.007 0.000 36.127", "Ga 0.000 4.007 36.127", "As 2.003 0.000 37.544", "As 6.010 4.007 37.545", "As 6.013 0.000 37.544", "As 2.006 4.007 37.544", "Ga 2.004 2.004 38.964", "Ga 6.011 6.011 38.964", "Ga 2.004 6.011 38.964", "Ga 6.011 2.003 38.964", "As 4.008 2.005 40.383", "As 0.000 6.013 40.383", "As 4.008 6.010 40.383", "As 0.000 2.002 40.383", "Al 0.000 0.000 41.800", "Al 4.007 4.008 41.800", "Ga 4.007 0.000 41.800", "Ga -0.001 4.007 41.800", "As 2.002 0.001 43.217", "As 6.009 4.008 43.217", "As 6.012 0.001 43.217", "As 2.005 4.008 43.217", "Ga 2.003 2.004 44.636", "Ga 6.010 6.011 44.637", "Ga 2.003 6.012 44.636", "Ga 6.010 2.004 44.636", "As 4.006 2.006 46.056", "As -0.001 6.013 46.056", "As 4.006 6.010 46.055", "As -0.001 2.003 46.055", "Al -0.001 0.000 47.473", "Al 4.006 4.008 47.473", "Ga 4.006 0.001 47.472", "Ga -0.001 4.008 47.472", "As 2.001 0.001 48.890", "As 6.008 4.008 48.890", "As 6.011 0.001 48.890", "As 2.003 4.008 48.890", "Ga 2.002 2.005 50.309", "Ga 6.010 6.012 50.309", "Ga 2.002 6.012 50.309", "Ga 6.010 2.004 50.309", "As 4.006 2.007 51.728", "As -0.001 6.014 51.728", "As 4.006 6.010 51.728", "As -0.001 2.002 51.728", "Al -0.001 0.001 53.147", "Al 4.006 4.008 53.147", "Ga 4.006 0.001 53.144", "Ga -0.001 4.008 53.144", "As 2.003 0.000 54.563", "As 6.010 4.008 54.563", "As 6.010 0.001 54.563", "As 2.003 4.007 54.563", "Ga 2.003 2.004 55.982", "Ga 6.010 6.011 55.982", "Ga 2.003 6.011 55.982", "Ga 6.011 2.004 55.982"], "doped": ["As 4.007 1.996 0.709", "As 0.000 6.003 0.710", "As 4.007 6.000 0.709", "As 0.000 1.993 0.709", "Ga -0.002 -0.010 2.125", "Ga 4.006 3.998 2.125", "Ga 4.006 -0.010 2.122", "Ga -0.002 3.998 2.122", "As 2.002 -0.009 3.539", "As 6.010 3.998 3.539", "As 6.009 -0.009 3.539", "As 2.001 3.998 3.539", "Ga 2.000 1.994 4.953", "Ga 6.007 6.002 4.953", "Ga 2.000 6.002 4.953", "Ga 6.007 1.994 4.953", "As 4.004 1.994 6.369", "As -0.004 6.002 6.369", "As 4.004 6.001 6.369", "As -0.004 1.994 6.369", "Ga -0.006 -0.009 7.784", "Ga 4.002 3.998 7.784", "Ga 4.002 -0.009 7.783", "Ga -0.006 3.998 7.784", "As 1.998 -0.009 9.199", "As 6.005 3.998 9.199", "As 6.005 -0.009 9.199", "As 1.998 3.998 9.199", "Ga 1.996 1.994 10.614", "Ga 6.003 6.002 10.614", "Ga 1.996 6.002 10.614", "Ga 6.003 1.994 10.614", "As 3.999 1.994 12.030", "As -0.008 6.002 12.029", "As 3.999 6.002 12.030", "As -0.008 1.994 12.029", "Ga -0.010 -0.009 13.445", "Ga 3.997 3.998 13.445", "Ga 3.997 -0.010 13.446", "Ga -0.010 3.998 13.443", "As 1.993 -0.010 14.860", "As 6.002 3.997 14.859", "As 6.002 -0.010 14.861", "As 1.993 3.997 14.859", "Ga 1.991 1.994 16.276", "Ga 6.001 6.000 16.276", "Ga 1.991 6.000 16.275", "Ga 6.001 1.995 16.276", "As 3.996 1.995 17.688", "As -0.012 5.999 17.692", "As 3.996 5.998 17.687", "As -0.011 1.994 17.692", "Ga -0.012 -0.011 19.108", "Ga 3.995 3.997 19.108", "Ga 3.995 -0.011 19.100", "Ga -0.012 3.996 19.113", "As 1.996 -0.012 20.515", "As 5.997 3.995 20.524", "As 5.995 -0.013 20.515", "As 1.994 3.996 20.524", "Ga 1.999 1.988 21.938", "Ga 5.996 6.003 21.941", "Ga 1.997 6.004 21.941", "Ga 5.994 1.987 21.938", "As 3.996 1.988 23.358", "As -0.011 6.011 23.339", "As 3.996 6.004 23.359", "As -0.011 1.979 23.336", "Ga -0.008 -0.010 24.783", "Ga 3.999 3.996 24.780", "Ga 3.999 -0.010 24.795", "Ga -0.009 3.994 24.733", "As 1.989 -0.010 26.198", "As 6.028 3.994 26.151", "As 6.010 -0.011 26.198", "As 1.970 3.995 26.152", "Ga 1.998 2.016 27.609", "Ga 6.003 5.975 27.606", "Ga 1.996 5.976 27.606", "Ga 6.006 2.015 27.609", "As 4.001 2.041 28.967", "As -0.007 6.015 29.037", "As 4.000 5.952 28.965", "As -0.005 1.990 29.041", "Al 0.002 -0.007 30.514", "Al 4.003 3.997 30.403", "Mg 4.013 -0.012 30.459", "Ga -0.004 4.004 30.459", "As 1.958 -0.001 31.944", "As 5.998 4.004 31.874", "As 6.065 -0.002 31.947", "As 2.010 4.005 31.875", "Ga 1.978 2.000 33.311", "Ga 6.034 6.008 33.308", "Ga 1.979 6.011 33.307", "Ga 6.038 2.001 33.311", "As 4.009 2.009 34.719", "As 0.000 5.982 34.765", "As 4.007 6.003 34.717", "As 0.001 2.026 34.769", "Al 0.001 -0.004 36.142", "Al 4.007 4.007 36.137", "Ga 4.009 -0.001 36.125", "Ga -0.001 4.006 36.188", "As 2.008 -0.008 37.563", "As 5.997 4.000 37.583", "As 6.009 -0.008 37.563", "As 2.017 4.000 37.583", "Ga 2.010 1.991 38.985", "Ga 6.007 6.008 38.985", "Ga 2.011 6.009 38.985", "Ga 6.009 1.991 38.985", "As 4.010 1.991 40.412", "As 0.002 6.005 40.403", "As 4.009 6.004 40.413", "As 0.002 1.990 40.403", "Al 0.005 -0.010 41.820", "Al 4.011 3.998 41.821", "Ga 4.012 -0.009 41.828", "Ga 0.003 3.998 41.815", "As 2.005 -0.011 43.242", "As 6.015 3.997 43.238", "As 6.019 -0.011 43.241", "As 2.008 3.997 43.237", "Ga 2.007 1.994 44.656", "Ga 6.017 5.999 44.656", "Ga 2.007 5.999 44.656", "Ga 6.017 1.994 44.656", "As 4.012 1.995 46.075", "As 0.005 6.001 46.077", "As 4.012 5.998 46.075", "As 0.005 1.992 46.077", "Al 0.004 -0.011 47.491", "Al 4.011 3.996 47.490", "Ga 4.011 -0.011 47.489", "Ga 0.004 3.996 47.492", "As 2.007 -0.011 48.907", "As 6.013 3.997 48.908", "As 6.016 -0.011 48.907", "As 2.010 3.997 48.908", "Ga 2.007 1.993 50.324", "Ga 6.014 6.001 50.324", "Ga 2.007 6.000 50.324", "Ga 6.014 1.993 50.324", "As 4.010 1.995 51.743", "As 0.003 6.003 51.743", "As 4.011 5.998 51.743", "As 0.003 1.991 51.743", "Al 0.001 -0.011 53.159", "Al 4.009 3.997 53.159", "Ga 4.009 -0.010 53.157", "Ga 0.002 3.997 53.156", "As 2.005 -0.010 54.574", "As 6.013 3.998 54.574", "As 6.013 -0.010 54.575", "As 2.005 3.997 54.575", "Ga 2.004 1.994 55.992", "Ga 6.011 6.001 55.992", "Ga 2.004 6.001 55.992", "Ga 6.011 1.994 55.992"]}, "run_times": ["r²SCAN relaxation in our DFT code, 21 runs (160 atoms): 256 to 730 s each on 16 vCPUs (AMD EPYC).", "search of the dopant's sites with the learned potential PET-MAD (160 atoms): 129 s on 16 vCPUs (Intel Xeon).", "r²SCAN single point in our DFT code, 12 runs (2 to 160 atoms): 5 to 127 s each on 16 vCPUs (AMD EPYC).", "r²SCAN single point in our DFT code, 17 runs (160 atoms): 224 to 507 s each on 32 vCPUs (AMD EPYC).", "HSE06 single point in our DFT code, 10 runs (160 atoms): 171 to 267 s each on 32 vCPUs (AMD EPYC).", "r²SCAN relaxation in our DFT code, 4 runs (320 atoms): 217 to 509 s each on 32 vCPUs (AMD EPYC, Intel Xeon).", "r²SCAN single point in our DFT code, 4 runs (320 atoms): 337 to 856 s each on 60 vCPUs (AMD EPYC, Intel Xeon).", "r²SCAN band edges of a bulk crystal in our DFT code, 4 runs (2 to 8 atoms): 2 to 15 s each on 16 vCPUs (AMD EPYC).", "HSE06 band edges of a bulk crystal in our DFT code, 2 runs (2 to 8 atoms): 8 to 34 s each on 16 vCPUs (AMD EPYC)."]}